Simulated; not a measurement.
{"formula": "AcPdP", "space_group": "P-6m2", "property": "relaxed structure and formation energy", "method": {"name": "r²SCAN", "program": "dft", "known_error": "On compounds other than oxides and halides in our tests, it missed measured formation enthalpies by 0.06 eV per atom and volumes by 1.6% on average."}, "notes": ["A learned potential took the relaxation's first steps, and DFT finished it. No distortion of lower symmetry was looked for, except any that an order of spins or orbitals brings, so the crystal may be unstable against one.", "The values with spin–orbit coupling rest on a further run, with no atom moved. All the others leave it out.", "The hull is built from a list of measured and predicted phases of these elements, in the same method. Most of those were relaxed by a learned potential and then loosely by DFT, which in a few left the potential's cell as it was.", "In our tests the cohesive energies of 22 transition metals missed by 0.4 eV per atom on average, and a compound carries its elements' errors in proportion.", "The states at the Fermi level are averaged over about 0.1 eV.", "The formation energy is relative to fcc Ac, fcc Pd (ferromagnetic in r²SCAN, unlike the real metal; the moments lower that metal by about 10 meV per Pd atom) and black P (measured enthalpies usually start from red P or else from white P, which lies higher).", "Actinium has no stable isotope, so this crystal is radioactive."], "caution": "Some of these results are doubtful; see the notes after them.", "structure": {"cell": {"a": 4.348, "c": 4.187}, "sites": [["Ac", "1a", 0, 0, 0], ["Pd", "1d", "1/3", "2/3", 0.5], ["P", "1f", "2/3", "1/3", 0.5]], "relaxed_in": "r²SCAN", "before_relaxation": {"source": "a calculated one from the Open Quantum Materials Database", "space_group": "P-6m2", "cell": {"a": 4.357, "c": 4.188}, "sites": [["Ac", "1a", 0, 0, 0], ["Pd", "1d", "1/3", "2/3", 0.5], ["P", "1f", "2/3", "1/3", 0.5]]}}, "values": {"formation_energy_eV_per_atom": -1.374, "energy_above_hull_meV_per_atom": 12, "cohesive_energy_eV_per_atom": 5.04, "band_gap_eV": 0.0, "states_at_fermi_level_per_eV_per_atom": 0.23, "unenhanced_sommerfeld_coefficient_mJ_per_K2_per_mol_of_atoms": 0.55, "density_g_per_cm3": 8.83, "volume_Å3_per_atom": 22.86, "magnetic_order": "none", "formation_energy_with_spin_orbit_eV_per_atom": -1.371, "band_gap_with_spin_orbit_eV": 0.0, "states_at_fermi_level_with_spin_orbit_per_eV_per_atom": 0.23, "dimensions_of_bonding": 3, "is_polar": false, "nearest_neighbours_Å": {"Pd–P": 2.51, "Ac–Pd": 3.27}, "neighbours": {"Ac": "6 Pd at 3.27 Å, 6 P at 3.27 Å and 2 Ac at 4.19 Å [AcP₆ trigonal prism]", "Pd": "3 P at 2.51 Å and 6 Ac at 3.27 Å [PdP₃ trigonal plane]", "P": "3 Pd at 2.51 Å and 6 Ac at 3.27 Å"}, "lowest_mixture_of_other_formulas": [{"formula": "AcPd3P", "space_group": "Cmce", "share_of_atoms": 0.556, "formation_energy_eV_per_atom": -0.993, "structure_is_by_analogy": true}, {"formula": "AcP", "space_group": "Fm-3m", "share_of_atoms": 0.444, "formation_energy_eV_per_atom": -1.75, "structure_is_by_analogy": true}], "energy_above_that_mixture_meV_per_atom": -45}, "notes_on_the_results": {"notes": ["Through its 6 P, Ac shares faces with 2 Ac, edges with 6 Ac and 6 Pd, and corners with 12 Ac (Ac–P–Ac 135°) and 6 Pd. Through its 3 P, Pd shares edges with 6 Ac, and corners with 6 Ac and 6 Pd (Pd–P–Pd 120°).", "The crystal lies 12 meV per atom above another structure of this formula, one built by analogy with a form of LaPdP, in space group P6_3/mmc. That structure has a formation energy of −1.386 eV per atom and 22.9 Å³ per atom, and is listed with 6 atoms in its primitive cell. On its own mesh of k-points, that structure's gap is zero in r²SCAN.", "No lower state came from starting with parallel spins.", "It has no gap, as the valence and conduction bands overlap, by at least 0.68 eV.", "With spin–orbit coupling it has no gap, as the valence and conduction bands overlap by at least 0.72 eV. Without it there is none, as they overlap by at least 0.68 eV. The two overlaps come from different k-points, so a change in them needn't all be the coupling's."]}, "run_times": {"relaxation_and_ground_state": ["The learned potential PET-MAD, first guess at the structure, which DFT may not use (3 atoms): 12 s on 4 vCPUs (Intel Xeon).", "r²SCAN single point, 4 runs (3 atoms): from 7 s (576 k-points, light settings) to 26 s (576 k-points, spin-polarised, light settings) on 4 vCPUs (Intel Xeon), summing to 63 s.", "r²SCAN relaxation (3 atoms, 9×9×9 k-mesh, 5 steps): 36 s on 4 vCPUs (Intel Xeon).", "r²SCAN relaxation (3 atoms, 3,600 k-points, 5 steps): 37 s on 16 vCPUs (Intel Xeon).", "r²SCAN single point with band energies, 3 runs (3 atoms, 810 k-points): from 10 s (bands at 6 k-points) to 49 s (bands at 748 k-points) on 4 vCPUs (Intel Xeon), summing to 82 s.", "r²SCAN single point with density of states (3 atoms, 2,366 k-points): 27 s on 4 vCPUs (Intel Xeon).", "r²SCAN+SOC single point with density of states (3 atoms, 2,366 k-points): 58 s on 16 vCPUs (Intel Xeon).", "r²SCAN+SOC single point with band energies (3 atoms, 2,366 k-points, bands at 10 k-points): 37 s on 16 vCPUs (Intel Xeon).", "Together these used 50 vCPU-minutes."]}}